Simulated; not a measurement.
{"formula": "BaNiRhSb2", "space_group": "I-4m2", "property": "relaxed structure and formation energy", "method": {"name": "r²SCAN", "program": "dft", "known_error": "On compounds other than oxides and halides in our tests, it missed measured formation enthalpies by 0.06 eV per atom and volumes by 1.6% on average. Its competing phases and elements may have used any of our builds. Put on one zero, their energies agreed within 0.13 meV per atom in nine of ten, but about one magnetic run in fifty ended in another state."}, "notes": ["A learned potential took the relaxation's first steps, and DFT finished it. No distortion of lower symmetry was looked for, except any that an order of spins or orbitals brings, so the crystal may be unstable against one.", "The values with spin–orbit coupling rest on a further run, with no atom moved. All the others leave it out.", "The hull is built from a list of measured and predicted phases of these elements, in the same method. Most of those were relaxed by a learned potential and then loosely by DFT, which in a few left the potential's cell as it was.", "In our tests the cohesive energies of 22 transition metals missed by 0.4 eV per atom on average, and a compound carries its elements' errors in proportion.", "The states at the Fermi level are averaged over about 0.1 eV.", "Our list of phases has no other structure of this formula, so none was compared."], "structure": {"cell": {"a": 4.554, "c": 11.616}, "sites": [["Ba", "2a", 0, 0, 0], ["Ni", "2c", 0, 0.5, 0.25], ["Rh", "2d", 0, 0.5, 0.75], ["Sb", "4e", 0, 0, 0.3531]], "relaxed_in": "r²SCAN", "before_relaxation": {"source": "a calculated one from the Alexandria database", "space_group": "I-4m2", "cell": {"a": 4.598, "c": 11.563}, "sites": [["Ba", "2a", 0, 0, 0], ["Ni", "2c", 0, 0.5, 0.25], ["Rh", "2d", 0, 0.5, 0.75], ["Sb", "4e", 0, 0, 0.3548]]}}, "values": {"formation_energy_eV_per_atom": -0.647, "energy_above_hull_meV_per_atom": 64, "cohesive_energy_eV_per_atom": 4.09, "band_gap_eV": 0.0, "states_at_fermi_level_per_eV_per_atom": 0.75, "unenhanced_sommerfeld_coefficient_mJ_per_K2_per_mol_of_atoms": 1.76, "density_g_per_cm3": 7.48, "volume_Å3_per_atom": 24.09, "magnetic_order": "none", "formation_energy_with_spin_orbit_eV_per_atom": -0.644, "band_gap_with_spin_orbit_eV": 0.0, "states_at_fermi_level_with_spin_orbit_per_eV_per_atom": 0.75, "dimensions_of_bonding": 3, "is_polar": false, "nearest_neighbours_Å": {"Ni–Sb": 2.57, "Rh–Sb": 2.57, "Ba–Sb": 3.64}, "neighbours": {"Ba": "8 Sb at 3.64 Å, 4 Ni at 3.69 Å and 4 Rh at 3.69 Å [2 more Sb at 4.10 Å]", "Ni": "4 Sb at 2.57 Å, 4 Rh at 3.22 Å and 4 Ba at 3.69 Å", "Rh": "4 Sb at 2.57 Å, 4 Ni at 3.22 Å and 4 Ba at 3.69 Å", "Sb": "2 Ni at 2.57 Å, 2 Rh at 2.57 Å, 1 Sb at 3.41 Å and 4 Ba at 3.64 Å [1 more Ba at 4.10 Å]"}, "lowest_mixture_of_other_formulas": [{"formula": "BaNi2Sb2", "space_group": "C2/m", "share_of_atoms": 0.5, "formation_energy_eV_per_atom": -0.601, "structure_is_by_analogy": true}, {"formula": "BaRh2Sb2", "space_group": "C2/c", "share_of_atoms": 0.5, "formation_energy_eV_per_atom": -0.821, "structure_is_from": "our own calculations"}], "energy_above_that_mixture_meV_per_atom": 64}, "notes_on_the_results": {"notes": ["The formation energy is relative to bcc Ba, ferromagnetic fcc Ni, fcc Rh and rhombohedral Sb.", "No lower state came from starting with parallel or opposed spins."]}, "run_times": {"relaxation_and_ground_state": ["The learned potential PET-OMat, first guess at the structure, which DFT may not use (5 atoms): 10 s on 4 vCPUs (AMD EPYC).", "r²SCAN single point, 9 runs: from 7 s (5 atoms, 256 k-points, light settings) to 31 s (10 atoms, 128 k-points, spin-polarised, light settings) on 4 vCPUs (AMD EPYC), summing to 2.2 min.", "r²SCAN single point (10 atoms, 144 k-points, spin-polarised, light settings): 14 s on 16 vCPUs (AMD EPYC).", "r²SCAN relaxation (5 atoms, 400 k-points, 5 steps): 16 s on 4 vCPUs (AMD EPYC).", "r²SCAN single point with band energies (5 atoms, 400 k-points, bands at 153 k-points): 26 s on 4 vCPUs (AMD EPYC).", "r²SCAN single point with density of states (5 atoms, 147 k-points, 1,176-point k-mesh for the density of states): 19 s on 4 vCPUs (AMD EPYC).", "r²SCAN+SOC single point with density of states (5 atoms, 147 k-points, 1,176-point k-mesh for the density of states): 18 s on 16 vCPUs (AMD EPYC).", "Together these used 22 vCPU-minutes."]}}